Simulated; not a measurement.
{"formula": "Ca2MgSe3", "space_group": "Immm", "property": "dielectric response", "method": {"name": "r²SCAN perturbation theory, at 0 K", "program": "dft", "known_error": "In our tests against measurements, in r²SCAN, electronic permittivities of main-group and closed-shell compounds were typically 4% too high (65 crystals), and static ones from 20 to 40 were 16% off (20, mostly measured at room temperature)."}, "notes": ["The indices and the reflectance, at normal incidence, hold well below the gap and above the vibrations, and the polarisability is by Clausius and Mossotti's relation. A single permittivity is a mean over directions, and the single index and the reflectance follow from the mean electronic permittivity. The principal indices are listed lowest first, and the birefringence is their spread.", "Tensors have x along a and y in the plane of a and b, and a Born tensor is that of the atom at its site's listed position, with a row for each direction of the field. An element's sites are numbered in the structure's order.", "The listed frequencies are harmonic, at Γ and transverse, with each degenerate set given once. Stability away from Γ wasn't calculated.", "The remaining notes are on the crystal's structure and ground state.", "The gap in r²SCAN is typically 20 to 30% too narrow, by our tests."], "structure": {"cell": {"a": 4.074, "b": 5.842, "c": 12.25}, "sites": [["Ca", "4i", 0, 0, 0.3323], ["Mg", "2a", 0, 0, 0], ["Se", "2d", 0.5, 0, 0.5], ["Se", "4j", 0.5, 0, 0.1553]], "relaxed_in": "r²SCAN", "starting_structure": "a calculated one from the Alexandria database"}, "values": {"static_permittivity": 24.1, "electronic_permittivity": 5.35, "ionic_permittivity": 18.8, "refractive_index": 2.31, "principal_refractive_indices": [2.309, 2.312, 2.315], "birefringence": 0.006, "reflectance_below_the_gap": 0.157, "electronic_polarisability_Å3_per_formula_unit": 20.6, "static_permittivity_tensor": [[13.1, 0, 0], [0, 46.5, 0], [0, 0, 12.8]], "electronic_permittivity_tensor": [[5.33, 0, 0], [0, 5.35, 0], [0, 0, 5.36]], "born_charges_e": [{"site": "Ca", "mean": 2.33, "tensor": [[2.3, 0, 0], [0, 2.29, 0], [0, 0, 2.4]]}, {"site": "Mg", "mean": 2.47, "tensor": [[2.52, 0, 0], [0, 2.54, 0], [0, 0, 2.35]]}, {"site": "Se1", "mean": -2.39, "tensor": [[-2.32, 0, 0], [0, -2.47, 0], [0, 0, -2.38]]}, {"site": "Se2", "mean": -2.37, "tensor": [[-2.4, 0, 0], [0, -2.33, 0], [0, 0, -2.39]]}], "infrared_active_frequencies_cm-1": [58, 116, 118, 145, 164, 193, 193, 205, 225], "permittivity_that_each_adds": [12.7, 0.1, 0.01, 0.61, 0.99, 1.87, 1.5, 0.95, 0.01], "other_optical_frequencies_cm-1": [102, 113, 148, 169, 213, 215], "highest_polar_longitudinal_frequency_cm-1": 285}, "ground_state": {"method": "r²SCAN", "program": "dft", "energy_above_hull_meV_per_atom": 35, "magnetic_order": "none"}, "notes_on_the_results": {"notes": ["Of the 18.8 that the ions add to the mean permittivity, 12.7 comes from the vibration at 58 cm⁻¹ (kinetic energy 76% Mg and 24% Se) and 1.87 from that at 193 cm⁻¹ (40% Se, 31% Ca and 28% Mg). The polar vibrations' mean frequency, weighted by what each adds and taken over inverse squares, is 69 cm⁻¹.", "The lowest optical vibration's kinetic energy is 76% Mg and 24% Se, and the highest one's 64% Mg and 31% Ca.", "The structure's symmetry forbids piezoelectricity."]}, "run_times": {"this_property": ["r²SCAN DFPT Γ-point phonons, permittivity and Born charges with their ground state (6 atoms, 64 k-points, further k-points of its own for the field's response): 52 s on 4 vCPUs (AMD EPYC).", "r²SCAN DFPT Γ-point phonons with their ground state (6 atoms, 243 k-points): 15 s on 16 vCPUs (AMD EPYC).", "Together these used 7.5 vCPU-minutes."]}}